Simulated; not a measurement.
{"title": "The resistivity that dilute F adds to Mo", "method": "Plane-wave PAW DFT in our DFT code, at 570 eV with a Fermi–Dirac smearing of 0.1 eV. In a small cell of 64 sites, r²SCAN relaxed each defect from one or more shaken starts with no symmetry, and the lowest end was searched for lower electronic and magnetic states in each functional but LAK, which is run without spin, and only where r²SCAN finds no moment. A moment that gains under 0.01 eV is dropped. That form, and up to two within 0.2 eV of it, were then relaxed with their symmetry held in a large cell of 216 sites at the crystal's own lattice, which chose between them. The resistivity is that of a lone defect in the infinite metal, to all orders in the large cell's self-consistent potential (on 3×3×3 k-points), and is averaged over its equivalent sites and orientations. One at.% is one defect for each 100 of the crystal's atoms. PBEsol, RPBE and LAK take the same structure, scaled to their own volume of the crystal. It's the cold, dilute limit, with no phonons, clusters or Kondo effect, and with no spin–orbit coupling unless that is named.", "our tests": "In our r²SCAN tests on about ten symmetric defects in six good metals, a denser mesh or a smearing of 0.04 eV changed the resistivity by at most 2%, and a cell of half the size by at most 4% (or 5% for one very weak scatterer). On 28 impurities' places, about twice as many fresh starts of the same kinds found nothing lower by more than about 0.01 eV, but other kinds of start often did. The functionals' spread is no bound on the error. Every guest between the sites also had a separate search, which began with it in a host atom's place. That found a lower form for about one in twelve, all in compounds, and their records give that form or tell of it. About half of all the guests between the sites also had a wider search in VASP, which led to a form lower than ours for about 4% of them, so some of the rest probably have one too. Where H, B, C, N, O, F, P, S, Cl or Ar stands for a host atom, it was also searched from farther off that site. That found a lower form or pair at about one site in five, as their records say. Other guests had that search only in a few roomy hosts. About 600 of the searched sites also had a wider search in VASP, which led to a still lower form or pair at about 4% of them, so some of the rest probably have one too.", "lab check": "This method passed its lab check on elemental metals. The main method differed from the measured residual resistivities of 67 solutes and vacancies, in 12 elemental metals, by 30% on average, where our limit for passing is 35%. The 6 vacancies were off by a factor of 1.6 on average (5 too high), and the 12 solutes in cobalt by a factor of 1.6 on average (11 too low). The worst was a magnetic solute, too low by a factor of 4.9 in r²SCAN, but within a quarter in three other functionals. The main method differed from 6 less certain values, among them Ru's only two, by a factor of 2.3 on average. We found no measurement for Rh, Ir or a compound.", "host": {"formula": "Mo", "structure": "bcc", "space group": "Im-3m (229)", "a, b and c in r²SCAN, Å": [3.151, 3.151, 3.151]}, "defects": [{"defect": "F between the sites", "the added resistivity in the dilute limit, in µΩ·cm per at.%, as a mean over directions": {"r²SCAN": 8.1, "PBEsol": 7.52, "RPBE": 8.0, "LAK": 9.14}, "the methods' range, as % of their mean": 20, "that resistivity from the small cell, in r²SCAN": {"relaxed": 7.94}, "the relaxed defect, in r²SCAN": {"nearest atoms' distances from it, Å (and those of their sites in the perfect crystal)": ["4 Mo at 2.04 (1.76)"], "largest move of a host atom, Å": 0.27, "swelling of the crystal at a fixed number of sites, Å³, from the stress": 12.2, "Bader charge, e": -0.82}, "search": {"starts": 3, "of which ended in this form": 3}}, {"defect": "F bound to a vacancy on the Mo site", "the added resistivity in the dilute limit, in µΩ·cm per at.%, as a mean over directions": {"r²SCAN": 10.4, "PBEsol": 9.51, "RPBE": 10.2, "LAK": 12.0}, "the methods' range, as % of their mean": 24, "that resistivity from the small cell, in r²SCAN": {"relaxed": 10.3, "with the host's atoms left on their sites": 9.78}, "the relaxed defect, in r²SCAN": {"nearest atoms' distances from it, Å (and those of their sites in the perfect crystal)": ["1 Mo at 2.16 (2.07)", "4 Mo at 2.33 (2.28)"], "largest move of a host atom, Å": 0.09, "distance from the site's middle, Å": 1.08, "swelling of the crystal at a fixed number of sites, Å³, from the stress": -1.5, "Bader charge, e": -0.79}, "search": {"starts": 4, "of which ended in this form": 4}}], "where it sits": {"about": "Each place's energy over the lowest one's, in eV, with any host atom that it replaces returned to the crystal. Vibrations are left out, and this doesn't say how much dissolves.", "between the sites": {"r²SCAN": 0.33, "PBEsol": 0.42, "RPBE": 0.51}, "bound to a vacancy on the Mo site": {"r²SCAN": 0.0, "PBEsol": 0.0, "RPBE": 0.0}}, "series": ["The resistivity of F between the sites in conductors for wiring", "The resistivity of foreign atoms between the sites of Mo", "The resistivity of F in place of an atom in conductors for wiring", "The resistivity of foreign atoms on the Mo site of Mo"], "structures, in r²SCAN": {"crystal": {"primitive vectors, Å": [[-1.5755, 1.5755, 1.5755], [1.5755, -1.5755, 1.5755], [1.5755, 1.5755, -1.5755]], "atoms, Å": ["Mo 0 0 0"], "supercell, in primitive vectors": [[6, 0, 0], [0, 6, 0], [0, 0, 6]]}, "F between the sites": {"place in the crystal, Å": [1.576, 0.788, 0.0], "nearest atoms, from there": ["F 0 0 0", "Mo -1.823 -0.907 0", "Mo 0 0.907 -1.823", "Mo 1.823 -0.907 0", "Mo 0 0.907 1.823", "Mo 0 -2.418 1.605", "Mo -1.605 2.418 0", "Mo 1.605 2.418 0", "Mo 0 -2.418 -1.605", "Mo 3.162 0.798 -1.585", "Mo -3.162 0.798 -1.585", "Mo -3.162 0.798 1.585", "Mo -1.585 -0.798 3.162", "Mo 1.585 -0.798 3.162", "Mo 3.162 0.798 1.585", "Mo 1.585 -0.798 -3.162", "Mo -1.585 -0.798 -3.162", "Mo 0 3.971 -1.577", "Mo 0 3.971 1.577", "Mo -1.577 -3.971 0", "Mo 1.577 -3.971 0"]}, "F bound to a vacancy on the Mo site": {"place in the crystal, Å": [0.0, 0.0, 0.0], "nearest atoms, from there": ["F 0 1.078 0", "Mo -1.575 -1.567 1.575", "Mo 1.575 -1.567 1.575", "Mo 1.575 -1.567 -1.575", "Mo -1.575 -1.567 -1.575", "Mo 1.613 1.536 -1.613", "Mo -1.613 1.536 -1.613", "Mo -1.613 1.536 1.613", "Mo 1.613 1.536 1.613", "Mo 0 -3.102 0", "Mo 3.161 -0.026 0", "Mo -3.161 -0.026 0", "Mo 0 -0.026 3.161", "Mo 0 -0.026 -3.161", "Mo 0 3.242 0", "Mo 0 3.141 -3.152", "Mo 3.152 3.141 0", "Mo -3.152 3.141 0", "Mo 0 3.141 3.152", "Mo -3.148 0.006 3.148", "Mo 3.148 0.006 3.148", "Mo 3.148 0.006 -3.148", "Mo -3.148 0.006 -3.148", "Mo 0 -3.15 3.147", "Mo 0 -3.15 -3.147", "Mo 3.147 -3.15 0", "Mo -3.147 -3.15 0"]}}, "run_times": ["r²SCAN relaxation of the perfect crystal in our DFT code (1 atoms): 5 s on 8 vCPUs (AMD EPYC).", "r²SCAN relaxations from several starts, without symmetry, in our DFT code, 2 runs (64 to 65 atoms): 1,239 to 1,301 s each on 16 vCPUs (AMD EPYC).", "r²SCAN search for lower electronic states in our DFT code, 2 runs (64 to 65 atoms): 571 to 1,347 s each on 16 vCPUs (AMD EPYC).", "PBEsol stresses of the perfect crystal, for its volume, in our DFT code (1 atoms): 10 s on 8 vCPUs (AMD EPYC).", "PBEsol search for lower electronic states in our DFT code, 2 runs (64 to 65 atoms): 229 to 747 s each on 16 vCPUs (AMD EPYC).", "RPBE stresses of the perfect crystal, for its volume, in our DFT code (1 atoms): 6 s on 8 vCPUs (AMD EPYC).", "RPBE search for lower electronic states in our DFT code, 2 runs (64 to 65 atoms): 306 to 554 s each on 16 vCPUs (AMD EPYC).", "r²SCAN relaxation in our DFT code, in which at least one calculation stopped for want of memory: 363 s on 16 vCPUs (AMD EPYC).", "r²SCAN relaxation in our DFT code (217 atoms): 22 s on one H200.", "r²SCAN residual resistivity in our DFT code, in which at least one calculation stopped for want of memory: 562 s on 16 vCPUs (AMD EPYC).", "r²SCAN residual resistivity in our DFT code (217 atoms): 28 s on one H200.", "PBEsol residual resistivity in our DFT code, 2 runs (216 to 217 atoms): 445 to 524 s each on 16 vCPUs (AMD EPYC).", "RPBE residual resistivity in our DFT code, 2 runs (216 to 217 atoms): 436 to 521 s each on 16 vCPUs (AMD EPYC).", "LAK stresses of the perfect crystal, for its volume, in our DFT code (1 atoms): 7 s on 8 vCPUs (AMD EPYC).", "LAK residual resistivity in our DFT code, in which at least one calculation stopped for want of memory: 323 s on 16 vCPUs (AMD EPYC).", "LAK residual resistivity in our DFT code (217 atoms): 82 s on one H200.", "r²SCAN residual resistivity in our DFT code, 4 runs (64 to 216 atoms): 78 to 642 s each on 16 vCPUs (AMD EPYC).", "r²SCAN single point on the perfect supercell in our DFT code, 2 runs (64 to 216 atoms): 11 to 47 s each on 16 vCPUs (AMD EPYC).", "PBEsol single point on the perfect supercell in our DFT code (216 atoms): 40 s on 16 vCPUs (AMD EPYC).", "RPBE single point on the perfect supercell in our DFT code (216 atoms): 51 s on 16 vCPUs (AMD EPYC).", "r²SCAN stresses of the perfect crystal, for its volume, in our DFT code (1 atoms): 6 s on 8 vCPUs (AMD EPYC).", "r²SCAN relaxation in our DFT code (216 atoms): 736 s on 16 vCPUs (AMD EPYC).", "LAK residual resistivity in our DFT code (216 atoms): 721 s on 16 vCPUs (AMD EPYC)."]}